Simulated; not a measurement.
{"series": "On LiF(100), a reagent hands one OCH₃ to one Li atom, and leaves with one of the surface's halogen atoms", "what_changes": "the reagent", "about": "These values are gathered from the members' own records, and the series may have further members that aren't given here. A pair of members is compared in the methods that have both. The methods disagree on it if two put it in opposite orders, each by more than any stated margin, and it's otherwise too close to tell if one is within that margin. Signs are counted likewise. A percentage is null where the mean size is within the margin. Agreement between methods doesn't show that they're right.", "quantities": [{"quantity": "the barrier from the lowest earlier minimum on the surface to the saddle, in eV", "methods_and_checks": ["A model of a step in thermal atomic layer etching. Materials and reagents are varied systematically, so this pair needn't be a known or workable etch. A star marks what is bound to the surface. Each gas is the one written molecule, though some would condense or form dimers, as those of Al and Ga do strongly. Plane-wave PAW DFT on slabs in the DFT code, with no zero-point terms. A learned potential proposed the structures, r²SCAN+rVV10 converged them, and any other method is a single point on those. This sort missed our check against the temperatures at which chlorosilanes begin to exchange Cl for F on fluoride powders, which tests only an order. Over 14 cases, the path's highest point over the free reagent in r²SCAN+rVV10 put 16 of 22 like pairs (73%) in the measured order, where the mark was 75% and chance gives 50%. No other reagent or sort of surface was tested. Si(CH₃)₄, which doesn't react, lay above SiCl₄ on 5 of the 5 fluorides that have both values, where the mark was 5 of 6. No single step's measured barrier was found. RPBE has no dispersion term, so can put a state that dispersion binds, as it does a large adsorbed molecule, far too high. The methods' agreement is therefore also counted without it. A search with twice the effort and another seed led DFT to a highest saddle or a product over 0.1 eV lower in 8 of 28 repeated cases (by up to 1.19 eV), and to another sort of outcome in 3. On bare oxides alone, it found a lower one in 4 of 7. "], "members": [{"member": "Al(CH₃)₂(OCH₃)", "note": "F* + Al(CH₃)₂(OCH₃) → OCH₃* + AlF(CH₃)₂. Al goes to a bridging F that isn't bonded to that Li atom. In r²SCAN+rVV10 this path's own products lie 0.6 eV above the saddle. Its own record lists a doubt.", "r²SCAN+rVV10": 1.41, "HSE06-D3(BJ)": 1.39, "rev-vdW-DF2": 1.36, "RPBE": 1.45, "ωB97M-V": 1.39}, {"member": "B(OCH₃)₃", "note": "F* + B(OCH₃)₃ → OCH₃* + BF(OCH₃)₂. B goes to a bridging F of the same Li atom. No path was found."}, {"member": "CH₃OH", "note": "F* + CH₃OH → OCH₃* + HF. H goes to a bridging F of the same Li atom. In r²SCAN+rVV10 this path's own products lie 0.1 eV above the saddle. Its own record lists a doubt.", "r²SCAN+rVV10": 1.34, "HSE06-D3(BJ)": 1.31, "rev-vdW-DF2": 1.33, "RPBE": 1.41, "ωB97M-V": 1.35}, {"member": "Si(CH₃)₃(OCH₃)", "note": "F* + Si(CH₃)₃(OCH₃) → OCH₃* + SiF(CH₃)₃. Si goes to a bridging F of the same Li atom. The path also pulls the metal atom from its site. In r²SCAN+rVV10 this path's own products lie 0.9 eV above the saddle. Its path ends far above the lowest product."}], "agreement": {"margin": 0.03, "all methods but RPBE": {"on_each_member's_sign": {"agree": 2, "disagree": 0}, "on_each_pair's_order": {"agree": 0, "disagree": 0, "too_close_to_tell": 1}}, "all methods": {"on_each_member's_sign": {"agree": 2, "disagree": 0}, "on_each_pair's_order": {"agree": 0, "disagree": 0, "too_close_to_tell": 1}}, "HSE06-D3(BJ) against r²SCAN+rVV10": {"on_each_member's_sign": {"agree": 2, "disagree": 0}, "on_each_pair's_order": {"agree": 1, "disagree": 0}, "mean_difference": -0.025, "mean_absolute_difference_as_percent_of_the_mean_size": 1.8, "mean_absolute_difference_in_changes_between_members_as_percent_of_their_mean_size": 14.3}, "rev-vdW-DF2 against r²SCAN+rVV10": {"on_each_member's_sign": {"agree": 2, "disagree": 0}, "on_each_pair's_order": {"agree": 0, "disagree": 0, "too_close_to_tell": 1}, "mean_difference": -0.03, "mean_absolute_difference_as_percent_of_the_mean_size": 2.2, "mean_absolute_difference_in_changes_between_members_as_percent_of_their_mean_size": 57.1}, "ωB97M-V against r²SCAN+rVV10": {"on_each_member's_sign": {"agree": 2, "disagree": 0}, "on_each_pair's_order": {"agree": 1, "disagree": 0}, "mean_difference": -0.005, "mean_absolute_difference_as_percent_of_the_mean_size": 1.1, "mean_absolute_difference_in_changes_between_members_as_percent_of_their_mean_size": 42.9}, "RPBE against r²SCAN+rVV10": {"on_each_member's_sign": {"agree": 2, "disagree": 0}, "on_each_pair's_order": {"agree": 1, "disagree": 0}, "mean_difference": 0.055, "mean_absolute_difference_as_percent_of_the_mean_size": 4.0, "mean_absolute_difference_in_changes_between_members_as_percent_of_their_mean_size": 42.9}}}, {"quantity": "the largest rise on the whole way from the reactants to the products, any desorption included, in eV", "methods_and_checks": ["A model of a step in thermal atomic layer etching. Materials and reagents are varied systematically, so this pair needn't be a known or workable etch. A star marks what is bound to the surface. Each gas is the one written molecule, though some would condense or form dimers, as those of Al and Ga do strongly. Plane-wave PAW DFT on slabs in the DFT code, with no zero-point terms. A learned potential proposed the structures, r²SCAN+rVV10 converged them, and any other method is a single point on those. This sort missed our check against the temperatures at which chlorosilanes begin to exchange Cl for F on fluoride powders, which tests only an order. Over 14 cases, the path's highest point over the free reagent in r²SCAN+rVV10 put 16 of 22 like pairs (73%) in the measured order, where the mark was 75% and chance gives 50%. No other reagent or sort of surface was tested. Si(CH₃)₄, which doesn't react, lay above SiCl₄ on 5 of the 5 fluorides that have both values, where the mark was 5 of 6. No single step's measured barrier was found. RPBE has no dispersion term, so can put a state that dispersion binds, as it does a large adsorbed molecule, far too high. The methods' agreement is therefore also counted without it. A search with twice the effort and another seed led DFT to a highest saddle or a product over 0.1 eV lower in 8 of 28 repeated cases (by up to 1.19 eV), and to another sort of outcome in 3. On bare oxides alone, it found a lower one in 4 of 7. "], "members": [{"member": "Al(CH₃)₂(OCH₃)", "note": "F* + Al(CH₃)₂(OCH₃) → OCH₃* + AlF(CH₃)₂. Al goes to a bridging F that isn't bonded to that Li atom. In r²SCAN+rVV10 this path's own products lie 0.6 eV above the saddle. Its own record lists a doubt.", "r²SCAN+rVV10": 1.99, "HSE06-D3(BJ)": 2.07, "rev-vdW-DF2": 1.71, "RPBE": 1.45, "ωB97M-V": 1.9}, {"member": "B(OCH₃)₃", "note": "F* + B(OCH₃)₃ → OCH₃* + BF(OCH₃)₂. B goes to a bridging F of the same Li atom. No path was found."}, {"member": "CH₃OH", "note": "F* + CH₃OH → OCH₃* + HF. H goes to a bridging F of the same Li atom. In r²SCAN+rVV10 this path's own products lie 0.1 eV above the saddle. Its own record lists a doubt.", "r²SCAN+rVV10": 1.46, "HSE06-D3(BJ)": 1.35, "rev-vdW-DF2": 1.37, "RPBE": 1.41, "ωB97M-V": 1.4}, {"member": "Si(CH₃)₃(OCH₃)", "note": "F* + Si(CH₃)₃(OCH₃) → OCH₃* + SiF(CH₃)₃. Si goes to a bridging F of the same Li atom. The path also pulls the metal atom from its site. In r²SCAN+rVV10 this path's own products lie 0.9 eV above the saddle. Its path ends far above the lowest product."}], "agreement": {"margin": 0.03, "all methods but RPBE": {"on_each_member's_sign": {"agree": 2, "disagree": 0}, "on_each_pair's_order": {"agree": 1, "disagree": 0}}, "all methods": {"on_each_member's_sign": {"agree": 2, "disagree": 0}, "on_each_pair's_order": {"agree": 1, "disagree": 0}}, "HSE06-D3(BJ) against r²SCAN+rVV10": {"on_each_member's_sign": {"agree": 2, "disagree": 0}, "on_each_pair's_order": {"agree": 1, "disagree": 0}, "mean_difference": -0.015, "mean_absolute_difference_as_percent_of_the_mean_size": 5.5, "mean_absolute_difference_in_changes_between_members_as_percent_of_their_mean_size": 35.8}, "rev-vdW-DF2 against r²SCAN+rVV10": {"on_each_member's_sign": {"agree": 2, "disagree": 0}, "on_each_pair's_order": {"agree": 1, "disagree": 0}, "mean_difference": -0.185, "mean_absolute_difference_as_percent_of_the_mean_size": 10.7, "mean_absolute_difference_in_changes_between_members_as_percent_of_their_mean_size": 35.8}, "ωB97M-V against r²SCAN+rVV10": {"on_each_member's_sign": {"agree": 2, "disagree": 0}, "on_each_pair's_order": {"agree": 1, "disagree": 0}, "mean_difference": -0.075, "mean_absolute_difference_as_percent_of_the_mean_size": 4.3, "mean_absolute_difference_in_changes_between_members_as_percent_of_their_mean_size": 5.7}, "RPBE against r²SCAN+rVV10": {"on_each_member's_sign": {"agree": 2, "disagree": 0}, "on_each_pair's_order": {"agree": 1, "disagree": 0}, "mean_difference": -0.295, "mean_absolute_difference_as_percent_of_the_mean_size": 17.1, "mean_absolute_difference_in_changes_between_members_as_percent_of_their_mean_size": 92.5}}}, {"quantity": "the saddle's energy from the gas, in eV", "methods_and_checks": ["A model of a step in thermal atomic layer etching. Materials and reagents are varied systematically, so this pair needn't be a known or workable etch. A star marks what is bound to the surface. Each gas is the one written molecule, though some would condense or form dimers, as those of Al and Ga do strongly. Plane-wave PAW DFT on slabs in the DFT code, with no zero-point terms. A learned potential proposed the structures, r²SCAN+rVV10 converged them, and any other method is a single point on those. This sort missed our check against the temperatures at which chlorosilanes begin to exchange Cl for F on fluoride powders, which tests only an order. Over 14 cases, the path's highest point over the free reagent in r²SCAN+rVV10 put 16 of 22 like pairs (73%) in the measured order, where the mark was 75% and chance gives 50%. No other reagent or sort of surface was tested. Si(CH₃)₄, which doesn't react, lay above SiCl₄ on 5 of the 5 fluorides that have both values, where the mark was 5 of 6. No single step's measured barrier was found. RPBE has no dispersion term, so can put a state that dispersion binds, as it does a large adsorbed molecule, far too high. The methods' agreement is therefore also counted without it. A search with twice the effort and another seed led DFT to a highest saddle or a product over 0.1 eV lower in 8 of 28 repeated cases (by up to 1.19 eV), and to another sort of outcome in 3. On bare oxides alone, it found a lower one in 4 of 7. "], "members": [{"member": "Al(CH₃)₂(OCH₃)", "note": "F* + Al(CH₃)₂(OCH₃) → OCH₃* + AlF(CH₃)₂. Al goes to a bridging F that isn't bonded to that Li atom. In r²SCAN+rVV10 this path's own products lie 0.6 eV above the saddle. Its own record lists a doubt.", "r²SCAN+rVV10": -0.16, "HSE06-D3(BJ)": -0.36, "rev-vdW-DF2": 0.09, "RPBE": 1.03, "ωB97M-V": -0.1}, {"member": "B(OCH₃)₃", "note": "F* + B(OCH₃)₃ → OCH₃* + BF(OCH₃)₂. B goes to a bridging F of the same Li atom. No path was found."}, {"member": "CH₃OH", "note": "F* + CH₃OH → OCH₃* + HF. H goes to a bridging F of the same Li atom. In r²SCAN+rVV10 this path's own products lie 0.1 eV above the saddle. Its own record lists a doubt.", "r²SCAN+rVV10": 0.9, "HSE06-D3(BJ)": 0.85, "rev-vdW-DF2": 0.98, "RPBE": 1.39, "ωB97M-V": 0.95}, {"member": "Si(CH₃)₃(OCH₃)", "note": "F* + Si(CH₃)₃(OCH₃) → OCH₃* + SiF(CH₃)₃. Si goes to a bridging F of the same Li atom. The path also pulls the metal atom from its site. In r²SCAN+rVV10 this path's own products lie 0.9 eV above the saddle. Its path ends far above the lowest product."}], "agreement": {"margin": 0.03, "all methods but RPBE": {"on_each_member's_sign": {"agree": 1, "disagree": 1}, "on_each_pair's_order": {"agree": 1, "disagree": 0}}, "all methods": {"on_each_member's_sign": {"agree": 1, "disagree": 1}, "on_each_pair's_order": {"agree": 1, "disagree": 0}}, "HSE06-D3(BJ) against r²SCAN+rVV10": {"on_each_member's_sign": {"agree": 2, "disagree": 0}, "on_each_pair's_order": {"agree": 1, "disagree": 0}, "mean_difference": -0.125, "mean_absolute_difference_as_percent_of_the_mean_size": 23.6, "mean_absolute_difference_in_changes_between_members_as_percent_of_their_mean_size": 14.2}, "rev-vdW-DF2 against r²SCAN+rVV10": {"on_each_member's_sign": {"agree": 1, "disagree": 1}, "on_each_pair's_order": {"agree": 1, "disagree": 0}, "mean_difference": 0.165, "mean_absolute_difference_as_percent_of_the_mean_size": 31.1, "mean_absolute_difference_in_changes_between_members_as_percent_of_their_mean_size": 16.0}, "ωB97M-V against r²SCAN+rVV10": {"on_each_member's_sign": {"agree": 2, "disagree": 0}, "on_each_pair's_order": {"agree": 1, "disagree": 0}, "mean_difference": 0.055, "mean_absolute_difference_as_percent_of_the_mean_size": 10.4, "mean_absolute_difference_in_changes_between_members_as_percent_of_their_mean_size": 0.9}, "RPBE against r²SCAN+rVV10": {"on_each_member's_sign": {"agree": 1, "disagree": 1}, "on_each_pair's_order": {"agree": 1, "disagree": 0}, "mean_difference": 0.84, "mean_absolute_difference_as_percent_of_the_mean_size": 158.5, "mean_absolute_difference_in_changes_between_members_as_percent_of_their_mean_size": 66.0}}}, {"quantity": "the adsorption energy, in eV", "methods_and_checks": ["A model of a step in thermal atomic layer etching. Materials and reagents are varied systematically, so this pair needn't be a known or workable etch. A star marks what is bound to the surface. Each gas is the one written molecule, though some would condense or form dimers, as those of Al and Ga do strongly. Plane-wave PAW DFT on slabs in the DFT code, with no zero-point terms. A learned potential proposed the structures, r²SCAN+rVV10 converged them, and any other method is a single point on those. This sort missed our check against the temperatures at which chlorosilanes begin to exchange Cl for F on fluoride powders, which tests only an order. Over 14 cases, the path's highest point over the free reagent in r²SCAN+rVV10 put 16 of 22 like pairs (73%) in the measured order, where the mark was 75% and chance gives 50%. No other reagent or sort of surface was tested. Si(CH₃)₄, which doesn't react, lay above SiCl₄ on 5 of the 5 fluorides that have both values, where the mark was 5 of 6. No single step's measured barrier was found. RPBE has no dispersion term, so can put a state that dispersion binds, as it does a large adsorbed molecule, far too high. The methods' agreement is therefore also counted without it. A search with twice the effort and another seed led DFT to a highest saddle or a product over 0.1 eV lower in 8 of 28 repeated cases (by up to 1.19 eV), and to another sort of outcome in 3. On bare oxides alone, it found a lower one in 4 of 7. "], "members": [{"member": "Al(CH₃)₂(OCH₃)", "note": "F* + Al(CH₃)₂(OCH₃) → OCH₃* + AlF(CH₃)₂. The gas is bound as an adduct, by its Al to the surface's F. Its own record lists a doubt.", "r²SCAN+rVV10": -1.57, "HSE06-D3(BJ)": -1.76, "rev-vdW-DF2": -1.27, "RPBE": -0.41, "ωB97M-V": -1.49}, {"member": "B(OCH₃)₃", "note": "F* + B(OCH₃)₃ → OCH₃* + BF(OCH₃)₂.", "r²SCAN+rVV10": -0.63, "HSE06-D3(BJ)": -0.74, "rev-vdW-DF2": -0.44, "RPBE": 0.47, "ωB97M-V": -0.61}, {"member": "CH₃OH", "note": "F* + CH₃OH → OCH₃* + HF. Its own record lists a doubt.", "r²SCAN+rVV10": -0.44, "HSE06-D3(BJ)": -0.46, "rev-vdW-DF2": -0.35, "RPBE": -0.02, "ωB97M-V": -0.4}, {"member": "Si(CH₃)₃(OCH₃)", "note": "F* + Si(CH₃)₃(OCH₃) → OCH₃* + SiF(CH₃)₃. Its own record lists a doubt.", "r²SCAN+rVV10": -0.57, "HSE06-D3(BJ)": -0.77, "rev-vdW-DF2": -0.44, "RPBE": 0.3, "ωB97M-V": -0.56}], "agreement": {"margin": 0.03, "all methods but RPBE": {"on_each_member's_sign": {"agree": 4, "disagree": 0}, "on_each_pair's_order": {"agree": 5, "disagree": 0, "too_close_to_tell": 1}}, "all methods": {"on_each_member's_sign": {"agree": 1, "disagree": 2, "too_close_to_tell": 1}, "on_each_pair's_order": {"agree": 3, "disagree": 3}}, "HSE06-D3(BJ) against r²SCAN+rVV10": {"on_each_member's_sign": {"agree": 4, "disagree": 0}, "on_each_pair's_order": {"agree": 5, "disagree": 0, "too_close_to_tell": 1}, "mean_difference": -0.13, "mean_absolute_difference_as_percent_of_the_mean_size": 16.2, "mean_absolute_difference_in_changes_between_members_as_percent_of_their_mean_size": 18.0}, "rev-vdW-DF2 against r²SCAN+rVV10": {"on_each_member's_sign": {"agree": 4, "disagree": 0}, "on_each_pair's_order": {"agree": 5, "disagree": 0, "too_close_to_tell": 1}, "mean_difference": 0.177, "mean_absolute_difference_as_percent_of_the_mean_size": 22.1, "mean_absolute_difference_in_changes_between_members_as_percent_of_their_mean_size": 20.0}, "ωB97M-V against r²SCAN+rVV10": {"on_each_member's_sign": {"agree": 4, "disagree": 0}, "on_each_pair's_order": {"agree": 6, "disagree": 0}, "mean_difference": 0.0375, "mean_absolute_difference_as_percent_of_the_mean_size": 4.7, "mean_absolute_difference_in_changes_between_members_as_percent_of_their_mean_size": 6.7}, "RPBE against r²SCAN+rVV10": {"on_each_member's_sign": {"agree": 1, "disagree": 2, "too_close_to_tell": 1}, "on_each_pair's_order": {"agree": 3, "disagree": 3}, "mean_difference": 0.888, "mean_absolute_difference_as_percent_of_the_mean_size": 110.6, "mean_absolute_difference_in_changes_between_members_as_percent_of_their_mean_size": 71.0}}}, {"quantity": "the reaction energy, in eV", "methods_and_checks": ["A model of a step in thermal atomic layer etching. Materials and reagents are varied systematically, so this pair needn't be a known or workable etch. A star marks what is bound to the surface. Each gas is the one written molecule, though some would condense or form dimers, as those of Al and Ga do strongly. Plane-wave PAW DFT on slabs in the DFT code, with no zero-point terms. A learned potential proposed the structures, r²SCAN+rVV10 converged them, and any other method is a single point on those. This sort missed our check against the temperatures at which chlorosilanes begin to exchange Cl for F on fluoride powders, which tests only an order. Over 14 cases, the path's highest point over the free reagent in r²SCAN+rVV10 put 16 of 22 like pairs (73%) in the measured order, where the mark was 75% and chance gives 50%. No other reagent or sort of surface was tested. Si(CH₃)₄, which doesn't react, lay above SiCl₄ on 5 of the 5 fluorides that have both values, where the mark was 5 of 6. No single step's measured barrier was found. RPBE has no dispersion term, so can put a state that dispersion binds, as it does a large adsorbed molecule, far too high. The methods' agreement is therefore also counted without it. A search with twice the effort and another seed led DFT to a highest saddle or a product over 0.1 eV lower in 8 of 28 repeated cases (by up to 1.19 eV), and to another sort of outcome in 3. On bare oxides alone, it found a lower one in 4 of 7. "], "members": [{"member": "Al(CH₃)₂(OCH₃)", "note": "F* + Al(CH₃)₂(OCH₃) → OCH₃* + AlF(CH₃)₂. Its own record lists a doubt.", "r²SCAN+rVV10": 0.42, "HSE06-D3(BJ)": 0.31, "rev-vdW-DF2": 0.44, "RPBE": 0.62, "ωB97M-V": 0.41}, {"member": "B(OCH₃)₃", "note": "F* + B(OCH₃)₃ → OCH₃* + BF(OCH₃)₂.", "r²SCAN+rVV10": 0.85, "HSE06-D3(BJ)": 0.73, "rev-vdW-DF2": 0.88, "RPBE": 1.02, "ωB97M-V": 0.85}, {"member": "CH₃OH", "note": "F* + CH₃OH → OCH₃* + HF. Its own record lists a doubt.", "r²SCAN+rVV10": 1.02, "HSE06-D3(BJ)": 0.89, "rev-vdW-DF2": 1.02, "RPBE": 1.27, "ωB97M-V": 1.0}, {"member": "Si(CH₃)₃(OCH₃)", "note": "F* + Si(CH₃)₃(OCH₃) → OCH₃* + SiF(CH₃)₃. The surface after is in the lowest form that was found with the ligand on that atom, and not the path's own. Its own record lists a doubt.", "r²SCAN+rVV10": 0.47, "rev-vdW-DF2": 0.51, "RPBE": 0.65, "HSE06-D3(BJ)": 0.38, "ωB97M-V": 0.49}], "agreement": {"margin": 0.03, "all methods but RPBE": {"on_each_member's_sign": {"agree": 4, "disagree": 0}, "on_each_pair's_order": {"agree": 6, "disagree": 0}}, "all methods": {"on_each_member's_sign": {"agree": 4, "disagree": 0}, "on_each_pair's_order": {"agree": 5, "disagree": 0, "too_close_to_tell": 1}}, "HSE06-D3(BJ) against r²SCAN+rVV10": {"on_each_member's_sign": {"agree": 4, "disagree": 0}, "on_each_pair's_order": {"agree": 6, "disagree": 0}, "mean_difference": -0.112, "mean_absolute_difference_as_percent_of_the_mean_size": 16.3, "mean_absolute_difference_in_changes_between_members_as_percent_of_their_mean_size": 6.0}, "rev-vdW-DF2 against r²SCAN+rVV10": {"on_each_member's_sign": {"agree": 4, "disagree": 0}, "on_each_pair's_order": {"agree": 6, "disagree": 0}, "mean_difference": 0.0225, "mean_absolute_difference_as_percent_of_the_mean_size": 3.3, "mean_absolute_difference_in_changes_between_members_as_percent_of_their_mean_size": 6.0}, "ωB97M-V against r²SCAN+rVV10": {"on_each_member's_sign": {"agree": 4, "disagree": 0}, "on_each_pair's_order": {"agree": 6, "disagree": 0}, "mean_difference": -0.0025, "mean_absolute_difference_as_percent_of_the_mean_size": 1.8, "mean_absolute_difference_in_changes_between_members_as_percent_of_their_mean_size": 6.0}, "RPBE against r²SCAN+rVV10": {"on_each_member's_sign": {"agree": 4, "disagree": 0}, "on_each_pair's_order": {"agree": 5, "disagree": 0, "too_close_to_tell": 1}, "mean_difference": 0.2, "mean_absolute_difference_as_percent_of_the_mean_size": 29.0, "mean_absolute_difference_in_changes_between_members_as_percent_of_their_mean_size": 11.9}}}]}